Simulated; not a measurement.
{"formula": "TaN", "space_group": "P-62m", "property": "barrier to an atom's migration", "of": {"atom": "N", "mechanism": "vacancy", "path": "the easiest"}, "method": {"name": "r²SCAN in a supercell, on paths from nudged elastic bands in the learned potential PET-MAD", "program": "The DFT code, with UPET 0.3.1 and ASE 3.30 for the paths"}, "notes": ["The barrier is the least energy, above the lowest form of one isolated vacancy, at which the hops that were found join into an endless path. The energy to make the vacancy, its binding to other defects, and zero-point motion are left out.", "The supercell has 54 atoms and repeats every 8.7 Å, with the crystal's lattice held. The vacancy is neutral, since the crystal is a metal.", "The potential's own values come from structures that the learned potential PET-MAD relaxed and DFT didn't. The potential was trained on r²SCAN.", "The search follows a limited number of forms and hops, and can miss a lower path.", "Fixed settings of the search for hops, unless a run says otherwise: BFGS relaxes the defect's forms to 0.015 eV/Å or for 150 steps, whichever comes first. A band starts with 5 to 9 images between its ends, and has springs of 1 eV/Å² and the improved tangent. FIRE moves it to 0.3 eV/Å or for 25 steps, and then, with its top image climbing and looser limits for the others, to 0.04 eV/Å or for 80 steps. A band that passes a resting place is split there. A top image that hasn't settled is then moved on its own, by BFGS. A hop is given up if its ends relax to other places, if over 0.12 eV/Å is left on its top image, or if an atom jumps over 2.2 Å between images. In a larger cell BFGS relaxes each form and saddle to 0.01 eV/Å or for 110 steps, with a saddle kept from moving along its band. Any band still running 120 minutes into the search is stopped, and so is any relaxation at 180 minutes.", "Fixed settings of DFT's correction of a hop: it takes up to 10 quasi-Newton steps, which start from the potential's force constants and move no atom over 0.2 Å. They end once the next is predicted to change the energy by under 0.02 eV, or 0.06 after the last that is allowed, and that change is added. A saddle whose first forces reach 0.15 eV/Å (rms) is also tested by a step off it.", "The values leave out spin–orbit coupling."], "caution": "Some of these results are doubtful; see the notes after them.", "values": {"barrier_eV": 3.41, "path_crosses_the_crystal": "along c", "hops_calculated_in_DFT": [{"between": "two N sites", "length_Å": 2.91, "direction": "along c", "saddle_above_the_lowest_form_eV": 3.41}], "neighbours_of_the_moving_atom": {"at_the_limiting_saddle": "4 Ta at 1.97 to 2.18 Å and 6 N at 2.92 to 3.28 Å", "nearest_other_atom_there": "Ta at 3.18 Å", "nearest_Ta_there_had_they_not_moved": "1.86 to 2.32 Å", "nearest_Ta_when_it_is_on_its_lattice_site": "5 at 2.04 to 2.16 Å"}, "by_the_learned_potential_alone": {"barrier_without_size_correction_eV": 2.36, "energies_along_the_limiting_hop_without_size_correction_eV": [0.0, 1.27, 2.36, 2.11, 1.86, 2.12, 2.36, 1.27, 0.0], "limiting_hop_bows_by_Å": 0.9}}, "structure": {"cell": {"a": 5.2, "c": 2.91}, "sites": [["Ta", "1a", 0, 0, 0], ["Ta", "2d", "1/3", "2/3", 0.5], ["N", "3f", 0.3925, 0, 0]], "relaxed_in": "r²SCAN", "starting_structure": "a measured one from the Crystallography Open Database"}, "ground_state": {"method": "r²SCAN", "program": "dft", "energy_above_hull_meV_per_atom": 0, "magnetic_order": "none"}, "notes_on_the_results": {"notes": ["The barrier isn't corrected for the strain between the defect and its periodic copies, which is often worth 0.1 eV. The potential's correction, from a cell of 324 atoms (15.6 Å), wasn't applied, since the potential is too far from r²SCAN here.", "In the potential, and before any correction for the cell's size, the limiting hop has a resting place on the way, 0.49 eV below the saddle.", "On the potential's vacancy and saddle, r²SCAN found forces of 0.29 eV/Å (rms). Relaxing them in r²SCAN moved atoms by up to 0.18 Å. That took 1 step for the vacancy and 2 steps for the saddle.", "Joining hops into one network in all three directions takes 4.02 eV with a size correction, by a calculation that rests partly on structures which only the potential relaxed.", "In the supercell the potential has 2.36 eV for the saddle that limits its own easiest path, and on the same structures, with no atom moved, a second potential, PET-OMat, has 2.52 eV."]}, "run_times": {"this_property": ["The learned potential PET-MAD, relaxations and nudged elastic bands for a vacancy's hops (53 atoms, at least 4 paths, minima and saddles relaxed again with 323 atoms): 3.0 min on 16 vCPUs (AMD EPYC).", "The learned potential PET-MAD, finite-difference Hessian to precondition DFT's steps, 2 runs (53 atoms): 47 s each on 4 vCPUs (AMD EPYC).", "r²SCAN single point, 6 runs (53 atoms, 5×5×5 k-mesh): 38 s to 4.0 min each on 16 vCPUs (AMD EPYC), summing to 8.5 min.", "Together these used 3.2 vCPU-hours."]}}